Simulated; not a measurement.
{"formula": "ScZrGe", "space_group": "I4/mmm", "property": "plasma frequency and Fermi velocity", "method": {"name": "r²SCAN", "program": "The DFT code and BoltzTraP2 26.3.1", "known_error": "In our tests on 28 metals, its plasma frequencies missed the measured ones by 13% in the median and were mostly too high, most of all in the magnets Fe and FeSn, at 1.7 and 2.6 times the measured."}, "notes": ["BoltzTraP2 interpolated the bands from 161 irreducible k-points. The sums over the Fermi surface are at 300 K, without spin–orbit coupling. The plasma frequency is Drude's, unscreened. All electrons are taken to have one mean free path λ, which isn't calculated. Correlations that make electrons heavier are left out."], "structure": {"cell": {"a": 3.982, "c": 15.112}, "sites": [["Sc", "4c", 0, 0.5, 0], ["Zr", "4e", 0, 0, 0.1809], ["Ge", "4e", 0, 0, 0.3657]], "relaxed_in": "r²SCAN", "starting_structure": "a calculated one from the Alexandria database"}, "values": {"plasma_frequency_eV": 2.83, "rms_fermi_velocity_1e5_m_per_s": 2.62, "resistivity_times_mean_free_path_1e-16_ohm_m2": 18.2, "lowest_plasma_frequency_eV": 2.03, "highest_plasma_frequency_eV": 3.15, "resistivity_times_mean_free_path_along_best_axis_1e-16_ohm_m2": 15.4, "resistivity_times_mean_free_path_along_worst_axis_1e-16_ohm_m2": 28.1}, "ground_state": {"method": "r²SCAN", "program": "dft", "energy_above_hull_meV_per_atom": 85, "magnetic_order": "none"}, "notes_on_the_results": {"notes": ["The plasma frequency is 3.15 eV in the ab plane and 2.03 along c, with a root mean square of 2.83. On their own k-mesh, these sums have 0.89 states per eV and atom at the Fermi level.", "The resistivity times λ is 15.4 × 10⁻¹⁶ Ω m² in the ab plane and 28.1 along c, with a harmonic mean of 18.2."]}, "run_times": {"this_property": ["r²SCAN single point with band energies, 2 runs (6 atoms, 400 k-points): 11 s (bands at 65 k-points) and 14 s (bands at 161 k-points) on 4 vCPUs (Intel Xeon).", "r²SCAN single point with band energies (6 atoms, 400 k-points, bands at 320 k-points): 12 s on 16 vCPUs (Intel Xeon).", "BoltzTraP2, band interpolation and Boltzmann transport, 2 runs (6 atoms): 3 s (6 bands, 65 irreducible k-points) and 5 s (5 bands, 161 irreducible k-points) on 4 vCPUs (AMD EPYC).", "Together these used 5.4 vCPU-minutes."]}}